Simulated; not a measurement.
{"formula": "La5Mg4Ag", "space_group": "P4/mmm", "property": "magnetic ground state among collinear orders", "method": {"name": "r²SCAN", "program": "dft", "known_error": "On metals with no moment on V to Ni or in an f shell in our tests, it told rightly whether a magnet has a net moment or is an antiferromagnet in 4 of 7, gave moments to 7 of 18 that have no magnetic order, and made weak magnets' moments several times too large. Its competing phases and elements may have used any of our builds. Put on one zero, their energies agreed within 0.13 meV per atom in nine of ten, but about one magnetic run in fifty ended in another state."}, "notes": ["The moments are spins alone, and a site's is that within a sphere whose radius is about 0.4 of its atom's shortest bond.", "A label such as La1 counts that element's sites, in the structure's order.", "The polarisation is averaged over about 0.1 eV."], "caution": "Some of these results are doubtful; see the notes after them.", "structure": {"cell": {"a": 3.947, "c": 19.693}, "sites": [["La", "1a", 0, 0, 0], ["La", "2g", 0, 0, 0.2044], ["La", "2g", 0, 0, 0.4076], ["Mg", "2h", 0.5, 0.5, 0.1025], ["Mg", "2h", 0.5, 0.5, 0.304], ["Ag", "1d", 0.5, 0.5, 0.5]], "relaxed_in": "r²SCAN", "starting_structure": "a calculated one from the Alexandria database"}, "values": {"magnetic_order": "ferrimagnetic", "kind_of_order_is_decided_in_this_method": false, "net_moment_μB_per_formula_unit": 0.27, "magnetisation_T": 0.01, "site_moments_μB": {"La1": 0.11, "La2": -0.08, "La3": 0.09}, "spin_polarisation_at_fermi_level_percent": 12, "list_of_orders": [{"order": "weak moments", "energy_meV_per_magnetic_atom": 0}, {"order": "no moments", "energy_meV_per_magnetic_atom": 2.3}]}, "ground_state": {"method": "r²SCAN", "program": "dft", "energy_above_hull_meV_per_atom": 6}, "notes_on_the_results": {"notes": ["By their coarse meshes of k-points, the list's energies can be several meV off.", "The magnetic order is undecided, since the lowest states are too close to rank with confidence. The values are for one of them. Spins are parallel out to 3.95 Å, and opposed in all of the La2–La3 pairs at 4.00 Å and in all of the La1–La2 pairs at 4.03 Å. DFT often gives a metal weak moments that the real one lacks, so this one's may not be real.", "No state is clearly lower than this one, of those found from seven collinear starts. The list's distances and energies, per La, are from rougher runs with fewer k-points, on the structure relaxed from parallel spins. With the full k-points, and relaxed only where that promised a gain, the best other state whose large spins aren't parallel, which has no moments, lies 2.4 meV per La higher. One rougher run, whose opposed spins are slight within the atomic spheres, ended 1.6 meV per La above parallel spins, and isn't counted among the other states."]}}